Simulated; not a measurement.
{"formula": "Sr3FeMoO7", "space_group": "I4mm", "property": "lattice thermal conductivity", "of": {"temperature_K": 300}, "method": {"name": "harmonic phonons by finite displacements in r²SCAN+U", "program": "Our DFT code for the forces and phonopy 4.13 for the interpolation, with our own scripts for the force constants and sums", "known_error": "In our tests of r²SCAN, 11 of 136 crystals with a measured structure had an imaginary mode, and in 7 crystals whose lowest mode was at 20i to 73i cm⁻¹, VASP's lay within 9 cm⁻¹ of it."}, "notes": ["Its magnetic state has less symmetry than its space group, as has any distortion that comes with it, which can split modes, and where it makes two kinds of one named point, the softer is listed.", "Wavevectors q are in the reciprocal axes of the conventional cell.", "The remaining notes are on the crystal's structure and ground state.", "The gap in r²SCAN+U may be too narrow, but a U on Mo or W can also open a gap in a crystal that is really a metal.", "r²SCAN+U can choose the wrong magnetic order, or give one to a crystal that really has none."], "values": {"conductivity_W_per_m_K": null}, "structure": {"cell": {"a": 3.968, "c": 20.563}, "sites": [["Sr", "2a", 0, 0, 0], ["Sr", "2a", 0, 0, 0.1684], ["Sr", "2a", 0, 0, 0.3666], ["Fe", "2a", 0, 0, 0.5765], ["Mo", "2a", 0, 0, 0.7786], ["O", "2a", 0, 0, 0.4817], ["O", "2a", 0, 0, 0.6897], ["O", "2a", 0, 0, 0.8737], ["O", "4b", 0, 0.5, 0.0875], ["O", "4b", 0, 0.5, 0.2818]], "relaxed_in": "r²SCAN+U (U = 2.5 eV on Fe and 2.7 eV on Mo)", "starting_structure": "a calculated one from the Materials Project"}, "ground_state": {"method": "r²SCAN+U", "program": "our DFT code", "energy_above_hull_meV_per_atom": 6, "magnetic_order": "antiferromagnetic"}, "notes_on_the_results": {"notes": ["No conductivity was calculated, since the Boltzmann equation needs every phonon to be real.", "There are imaginary modes at 2 of the 5 wavevectors that were calculated. The lowest calculated mode is 52i cm⁻¹ at q = (1/2, 1/2, 0). It has 90% of its kinetic energy on O and 10% on Sr. O moves furthest. So the crystal would distort at 0 K, unless zero-point motion prevents it. Heat can make such a structure stable, which harmonic phonons can't show."]}, "run_times": {"this_property": ["Our DFT code, r²SCAN+U single point, 97 runs (spin-polarised): from 39 s (24 atoms, 96 k-points) to 2.3 min (48 atoms, 48 k-points) on 16 vCPUs, summing to 2.3 h.", "Our DFT code, PBEsol+U single point, 4 runs (24 atoms, spin-polarised): from 10 s (24 k-points, light settings) to 27 s (32 k-points) on 4 vCPUs (AMD EPYC), summing to 65 s.", "Our DFT code, PBEsol+U single point (24 atoms, 128 k-points, spin-polarised): 19 s on 16 vCPUs (AMD EPYC).", "Our DFT code, PBEsol+U search for the lowest filling of the orbitals, 2 runs (24 atoms, 15 k-points, spin-polarised, light settings): 10 s to 1.8 min each on 4 vCPUs (AMD EPYC).", "Our DFT code, PBEsol+U relaxation (24 atoms, 32 k-points, spin-polarised, 7 steps): 17 s on 16 vCPUs (AMD EPYC).", "Our DFT code, PBEsol+U single point with band energies, 2 runs (24 atoms, 128 k-points, spin-polarised): 29 s (bands at 32 k-points) and 51 s (bands at 80 k-points) on 16 vCPUs (AMD EPYC).", "Our DFT code, PBEsol+U DFPT permittivity and Born charges with their ground state (24 atoms, 64 k-points, further k-points of its own for the field's response, spin-polarised): 1.7 min on 16 vCPUs (AMD EPYC).", "phonopy, phonon spectrum and thermal properties from given force constants (12 atoms): 7 s on 4 vCPUs (Intel Xeon).", "phonopy, phonon density of states from given force constants (12 atoms): 4 s on 4 vCPUs (Intel Xeon).", "Together these used 38 vCPU-hours."]}}